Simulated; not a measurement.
{"formula": "ZnTiN2", "space_group": "P3m1", "property": "dielectric response", "method": {"name": "r²SCAN perturbation theory, at 0 K", "program": "dft", "known_error": "In our tests against measurements, in r²SCAN, electronic permittivities over 5, in transition metals' compounds, were typically 16% too high (12 crystals), and static ones over 40 were from 6 to 130% too high, the largest worst (8, mostly measured at room temperature)."}, "notes": ["In our tests on crystals that have gaps under 1.5 eV and no Pb or Bi, the electronic permittivity was up to 40% off.", "The indices and the reflectance, at normal incidence, hold well below the gap and above the vibrations, and the polarisability is by Clausius and Mossotti's relation. A single permittivity is a mean over directions, and the single index and the reflectance follow from the mean electronic permittivity. The principal indices are listed lowest first, and the birefringence is their spread.", "Tensors have x along a and y in the plane of a and b, and a Born tensor is that of the atom at its site's listed position, with a row for each direction of the field. An element's sites are numbered in the structure's order.", "The listed frequencies are harmonic, at Γ and transverse, with each degenerate set given once. Stability away from Γ wasn't calculated.", "The remaining notes are on the crystal's structure and ground state.", "The gap in r²SCAN is typically 20 to 30% too narrow, by our tests."], "caution": "Some of these results are doubtful; see the notes after them.", "structure": {"cell": {"a": 3.065, "c": 5.201}, "sites": [["Zn", "1a", 0, 0, 0], ["Ti", "1b", "1/3", "2/3", 0.4513], ["N", "1a", 0, 0, 0.6289], ["N", "1c", "2/3", "1/3", 0.205]], "relaxed_in": "r²SCAN", "starting_structure": "a calculated one from the Alexandria database"}, "values": {"static_permittivity": 201, "electronic_permittivity": 10.7, "ionic_permittivity": 190, "refractive_index": 3.28, "principal_refractive_indices": [2.94, 3.434, 3.434], "birefringence": 0.494, "reflectance_below_the_gap": 0.283, "electronic_polarisability_Å3_per_formula_unit": 7.72, "static_permittivity_tensor": [[294, 0, 0], [0, 294, 0], [0, 0, 15.4]], "electronic_permittivity_tensor": [[11.8, 0, 0], [0, 11.8, 0], [0, 0, 8.64]], "born_charges_e": [{"site": "Zn", "mean": 2.14, "tensor": [[1.85, 0, 0], [0, 1.85, 0], [0, 0, 2.74]]}, {"site": "Ti", "mean": 5.63, "tensor": [[7.0, 0, 0], [0, 7.0, 0], [0, 0, 2.9]]}, {"site": "N1", "mean": -3.99, "tensor": [[-4.57, 0, 0], [0, -4.57, 0], [0, 0, -2.84]]}, {"site": "N2", "mean": -3.79, "tensor": [[-4.28, 0, 0], [0, -4.28, 0], [0, 0, -2.8]]}], "infrared_active_frequencies_cm-1": [64, 246, 349, 481, 497, 712], "permittivity_that_each_adds": [149, 38.5, 0.28, 0.33, 1.87, 0.11], "other_optical_frequencies_cm-1": [], "highest_polar_longitudinal_frequency_cm-1": 742}, "ground_state": {"method": "r²SCAN", "program": "dft", "energy_above_hull_meV_per_atom": 44, "magnetic_order": "none"}, "notes_on_the_results": {"notes": ["Of the 190 that the ions add to the mean permittivity, 149 comes from the vibration at 64 cm⁻¹ (kinetic energy 61% Ti and 33% Zn) and 38.5 from that at 246 cm⁻¹ (78% N and 20% Zn). The polar vibrations' mean frequency, weighted by what each adds and taken over inverse squares, is 71 cm⁻¹.", "The lowest optical vibration's kinetic energy is 61% Ti and 33% Zn, and the highest one's 98% N.", "In this method a strain lowers the structure's energy, so it is mechanically unstable, and these values are for it undistorted.", "The remaining notes are on the crystal's structure and ground state.", "The crystal lies 44 meV per atom above another structure of this formula, one from the Materials Project in space group Pna2_1."]}, "run_times": {"this_property": ["r²SCAN DFPT Γ-point phonons, permittivity and Born charges with their ground state (4 atoms, 375 k-points, further k-points of its own for the field's response): 26 s on 4 vCPUs (Intel Xeon).", "r²SCAN DFPT Γ-point phonons with their ground state (4 atoms, 1,536 k-points): 11 s on 16 vCPUs (AMD EPYC).", "Together these used 4.7 vCPU-minutes."]}}